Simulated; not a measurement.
{"formula": "Nd3CuSnS7", "space_group": "P6_3", "property": "surface energy and band edges", "of": {"face": "(0 0 0 1)", "terminations": ["half a plane of S, with S at 0.31 Å beneath it as cut", "half a plane of S, with Cu at 1.11 Å beneath it as cut"]}, "method": {"name": "r²SCAN on a slab, with HSE06 for the band edges that are marked so", "program": "our DFT code", "known_error": "In our tests on ten faces, ionisation energies were on average 0.4 eV off in HSE06 and 0.8 in r²SCAN, and up to 1.1 and 1.7 too low (MgO), and seven faces' affinities 0.3 and 0.4 eV off on average, and up to 0.9 and 1.2; the surface energy is untested."}, "notes": ["The band edges given are the crystal's own.", "The surface stress is rough: in our test on one face of a metal, it went from 0.8 to 1.9 N/m with the mesh and the thickness.", "The cut leaves half of one plane on each side, and a face that ends in a whole plane can have very different values.", "The slab's two sides differ, so its energy and stress are their means, and any pair of numbers is in the order of the terminations.", "The band edges leave out the 4f levels of Nd, which may really lie in the gap and set the ionisation energy or the affinity.", "The slab is bare and stoichiometric. A learned potential (PET-OMat) chose its cut and starting positions, from which r²SCAN relaxed it, with its middle held. A reconstruction may have been missed.", "The values leave out spin–orbit coupling.", "The remaining notes are on the crystal's structure and ground state.", "Nd is calculated as trivalent, with its 4f electrons held in the core, so their moment and levels are left out. Its PAW file is pslibrary's, regenerated with an added f projector that was set by agreement with VASP.", "r²SCAN puts Cu's and Ag's filled d levels too high, so such a compound's gap is typically 0.6 to 1.1 eV too narrow, and can close.", "The ground state's values with spin–orbit coupling are our DFT code's without it, plus the changes that VASP finds in r²SCAN, since our DFT code can't add it with our PAW files that hold 4f electrons in the core."], "caution": "Some of these results are doubtful; see the notes after them.", "values": {"mean_surface_energy_J_per_m2": 0.72, "ionisation_energy_eV": [5.57, 5.26], "electron_affinity_eV": [3.54, 3.23], "ionisation_energy_hse06_eV": [6.05, 5.72], "electron_affinity_hse06_eV": [3.31, 2.98], "work_function_eV": [5.57, 5.26], "mean_tensile_surface_stress_averaged_over_directions_N_per_m": 0.7, "outer_atoms_move_out_from_slab_middle_A": [{"S": {"least": -0.06, "greatest": 0.1}}, {"S": {"least": -0.98, "greatest": 0.05}}]}, "structure": {"cell": {"a": 10.079, "c": 6.232}, "sites": [["Nd", "6c", 0.144, 0.3589, 0], ["Cu", "2a", 0, 0, 0.0827], ["Sn", "2b", "1/3", "2/3", 0.4294], ["S", "2b", "1/3", "2/3", 0.8096], ["S", "6c", 0.0875, 0.568, 0.26], ["S", "6c", 0.1054, 0.2545, 0.5607]], "relaxed_in": "r²SCAN", "starting_structure": "a calculated one from the Materials Project", "slab": {"atoms": 144, "thickness_A": 18.7, "surface_cell": {"a": 10.08, "b": 17.46, "gamma": 90.0}}}, "ground_state": {"method": "r²SCAN", "program": "our DFT code", "energy_above_hull_meV_per_atom": 0, "magnetic_order_without_4f_moments": "none"}, "notes_on_the_results": {"notes": ["Relaxing forms new S–S bonds of 2.08 Å.", "It moves S atoms by up to 2.6 Å, so the values are of a face that has rearranged, and may no longer end as it was cut.", "The slab has no gap, because its faces have states of their own or charge passes between them. Moments or a larger reconstruction could open a gap and lower the energy.", "HSE06 was run on a mesh that is coarse for a slab with no gap, so its band edges are less sure.", "The surface stress isn't converged with thickness: a thinner slab gives 0.9 N/m.", "The cut breaks 8.5 Nd–S (2.89 to 3.15 Å) and 2.8 Sn–S (2.37 to 2.40 Å) bonds per nm², besides 3.4 Nd–S (3.61 Å) contacts, for the two new faces together.", "Another cut of this face gives 0.75 J/m², as the mean of its two sides."]}, "run_times": {"this_property": ["The learned potential PET-OMat, first guess at the structure, which DFT may not use (24 atoms): 8 s on 4 vCPUs (Intel Xeon).", "The learned potential PET-OMat, screening and relaxations of candidate slabs, 4 runs (at most 128 atoms): from 65 s (1 face) to 7.5 min (13 faces) on 16 vCPUs, summing to 13 min.", "Our DFT code, r²SCAN relaxation in a fixed cell, 14 runs (cell with vacuum): from 28 s (48 atoms, 6 k-points, 4 steps) to 15 min (144 atoms, 12 k-points, 7 steps) on 16 vCPUs, summing to 36 min.", "Our DFT code, r²SCAN single point, 26 runs: from 14 s (48 atoms, 16 k-points) to 17 min (144 atoms, 24 k-points, cell with vacuum) on 16 vCPUs, summing to 63 min.", "Our DFT code, r²SCAN single point, 7 runs: from 16 s (24 atoms, 16 k-points) to 90 s (24 atoms, 40 k-points) on 4 vCPUs, summing to 4.7 min.", "Our DFT code, r²SCAN single point with band energies, 4 runs (8 k-points, bands at 14 k-points, cell with vacuum): from 93 s (72 atoms) to 3.1 min (96 atoms) on 16 vCPUs (AMD EPYC), summing to 9.1 min.", "Our DFT code, r²SCAN single point with band energies, 2 runs (24 atoms, bands at 1 k-point): 17 s (16 k-points) and 26 s (36 k-points) on 4 vCPUs (AMD EPYC).", "Our DFT code, HSE06 single point with band energies (24 atoms, 36 k-points, bands at 2 k-points): 2.2 min on 32 vCPUs (AMD EPYC).", "Our DFT code, HSE06 single point, 4 runs (cell with vacuum): from 19 min (48 atoms, 4 k-points) to 30 min (72 atoms, 2 k-points) on 16 vCPUs (AMD EPYC), summing to 90 min.", "Our DFT code, HSE06 single point, 2 runs (cell with vacuum): 12 min (72 atoms, 2 k-points) and 2.1 h (96 atoms, 4 k-points) on 32 vCPUs (AMD EPYC).", "Together these used 130 vCPU-hours.", "These runs were for 8 cuts of its faces together."]}}